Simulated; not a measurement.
{"formula": "RbKSnO3", "space_group": "C2/c", "property": "effective masses", "method": {"name": "r²SCAN without spin–orbit coupling or phonons, as the bare bands' conductivity masses, averaged over each edge's carriers at 300 K", "program": "The DFT code and BoltzTraP2 26.3.1", "known_error": "We have no test on bands as narrow as its holes', whose masses depend strongly on the functional, and whose real carriers often hop as small polarons, while in our tests the electrons' masses of 12 semiconductors were 8% off HSE06's."}, "notes": ["A carrier's mass is the harmonic mean over directions.", "The distance to the next band is the least at one k-point, among the states within 0.1 eV of the edge.", "Coordinates of k are in the reciprocal axes of the conventional cell.", "The remaining notes are on the crystal's structure and ground state.", "The gap in r²SCAN is typically 20 to 30% too narrow, by our tests."], "values": {"electron_mass_mₑ": 0.44, "electron_masses_by_direction_mₑ": {"at 2° from the normal to the ab plane": 0.39, "along b": 0.46, "at 2° from a": 0.49}, "electron_density_of_states_mass_mₑ": 0.44, "effective_density_of_conduction_states_at_300_K_per_cm3": 7.2e+18, "conduction_bottom_at": "Γ", "distance_to_the_next_conduction_band_eV": 2.89, "hole_mass_mₑ": 4.5, "hole_masses_by_direction_mₑ": {"along c": 1.7, "normal to the bc plane": 22, "along b": 34}, "hole_density_of_states_mass_mₑ": 9.0, "effective_density_of_valence_states_at_300_K_per_cm3": 6.8e+20, "valence_top_at": "near k = (0, 0.31, 0)", "distance_to_the_next_valence_band_eV": 0.0}, "structure": {"cell": {"a": 6.322, "b": 12.509, "c": 5.759, "beta": 100.5}, "sites": [["Rb", "4e", 0, 0.2522, 0.25], ["K", "4e", 0, 0.5886, 0.25], ["Sn", "4e", 0, 0.9475, 0.25], ["O", "4e", 0, 0.7923, 0.25], ["O", "8f", 0.1999, 0.035, 0.4946]], "relaxed_in": "r²SCAN", "starting_structure": "a calculated one from the Alexandria database"}, "ground_state": {"method": "r²SCAN", "program": "dft", "energy_above_hull_meV_per_atom": 0, "magnetic_order": "none"}, "notes_on_the_results": {"notes": ["The valence band comes within 0.02 eV of its top at Γ too."]}, "run_times": {"this_property": ["r²SCAN single point with band energies, 5 runs (12 atoms, 45 k-points): from 4 s (bands at 78 k-points) to 20 s (bands at 320 k-points) on 16 vCPUs, summing to 46 s.", "r²SCAN single point with band energies (12 atoms, 45 k-points, bands at 1 k-point): 7 s on 4 vCPUs (AMD EPYC).", "BoltzTraP2, band interpolation and Boltzmann transport (12 atoms, 5 bands, 590 irreducible k-points): 8 s on 4 vCPUs (AMD EPYC).", "Together these used 13 vCPU-minutes."]}}